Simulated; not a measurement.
{"formula": "Cu2TeSe3", "space_group": "Cc", "property": "Seebeck coefficient against doping and temperature", "of": {"carriers": "holes"}, "method": {"name": "Boltzmann equation at a constant relaxation time, on r²SCAN's bands with spin–orbit coupling", "program": "The DFT code and BoltzTraP2 26.3.1", "known_error": "In our tests on 18 doped crystals with gaps under 1 eV in r²SCAN, it missed 76 measured coefficients by 24 μV/K in the median, and nine in ten by under 100."}, "notes": ["BoltzTraP2 interpolated the bands from 439 k-points that symmetry leaves distinct, and misses further points near the edges by about 2 meV.", "The undoped values hang on the gap, and the coefficient above all on the assumption that electrons and holes have the same relaxation time. At 300 K they hold only for a perfect crystal, since a real one's defects can outnumber so few carriers.", "Each mass is that of one parabolic band with as many holes and the same conductivity or Seebeck coefficient. Those are of the holes alone, and count the undoped crystal's own among them.", "The values without an axis are for grains of all orientations side by side. In so low a symmetry the axes are the conductivity's principal ones, which are found anew at each doping and temperature.", "While one sign of carrier conducts, the coefficient depends on how the relaxation time changes with energy, and not on its length. The second set of values has scattering in proportion to the density of states, which in doped crystals missed measurements by more, nearly always falling short, and sometimes had the wrong sign.", "Doping only moves the Fermi level in the static crystal's bands, which is crude at 10²¹ per cm³. Phonon drag and polarons are left out, and whether the crystal can be so doped or so heated isn't calculated.", "The remaining notes are on the crystal's structure and ground state.", "r²SCAN puts Cu's and Ag's filled d levels too high, so such a compound's gap is typically 0.6 to 1.1 eV too narrow, and can close."], "caution": "Some of these results are doubtful; see the notes after them.", "structure": {"cell": {"a": 6.773, "b": 11.558, "c": 7.581, "beta": 109.39}, "sites": [["Cu", "4a", 0, 0.0588, 0], ["Cu", "4a", 0.0455, 0.2601, 0.5172], ["Te", "4a", 0.0082, 0.3677, 0.9713], ["Se", "4a", 0.3646, 0.0604, 0.0403], ["Se", "4a", 0.406, 0.3965, 0.1572], ["Se", "4a", 0.4131, 0.2849, 0.6814]], "relaxed_in": "r²SCAN", "starting_structure": "a calculated one from the Alexandria database"}, "values": {"net_doping_per_cm3": [1e+18, 1e+19, 1e+20, 1e+21], "seebeck_coefficient_microvolt_per_K": {"300 K": [579, 384, 210, 84], "600 K": [77, 455, 312, 141], "900 K": [4, 99, 329, 177]}, "seebeck_coefficient_with_scattering_by_density_of_states_microvolt_per_K": {"300 K": [461, 270, 115, 30], "600 K": [-260, 230, 212, 73], "900 K": [-182, -146, 172, 111]}, "seebeck_coefficient_by_axis_microvolt_per_K": {"best conducting": {"300 K": [572, 377, 200, 78], "600 K": [108, 449, 300, 129], "900 K": [6, 100, 317, 164]}, "second": {"300 K": [587, 392, 218, 88], "600 K": [79, 467, 321, 147], "900 K": [28, 129, 341, 184]}, "third": {"300 K": [586, 393, 228, 96], "600 K": [-9, 450, 334, 158], "900 K": [-44, 43, 336, 195]}}, "conductivity_over_relaxation_time_1e18_per_ohm_m_s": {"300 K": [0.025, 0.24, 2.4, 22], "600 K": [0.091, 0.23, 2.1, 19], "900 K": [0.72, 0.73, 1.9, 16]}, "conductivity_over_relaxation_time_by_axis_1e18_per_ohm_m_s": {"best conducting": {"300 K": [0.04, 0.4, 3.8, 31], "600 K": [0.13, 0.34, 3.2, 26], "900 K": [0.99, 1.0, 2.7, 22]}, "second": {"300 K": [0.024, 0.24, 2.4, 23], "600 K": [0.096, 0.24, 2.3, 21], "900 K": [0.75, 0.77, 2.1, 19]}, "third": {"300 K": [0.0092, 0.092, 0.89, 10], "600 K": [0.049, 0.1, 0.94, 9.3], "900 K": [0.41, 0.41, 0.95, 8.5]}}, "undoped_seebeck_coefficient_microvolt_per_K": {"300 K": -217, "600 K": -70, "900 K": -6}, "undoped_seebeck_coefficient_with_scattering_by_density_of_states_microvolt_per_K": {"300 K": -594, "600 K": -307, "900 K": -185}, "undoped_seebeck_coefficient_by_axis_microvolt_per_K": {"best conducting": {"300 K": -85, "600 K": -39, "900 K": -4}, "second": {"300 K": -304, "600 K": -76, "900 K": 17}, "third": {"300 K": -367, "600 K": -132, "900 K": -53}}, "undoped_conductivity_over_relaxation_time_1e18_per_ohm_m_s": {"300 K": 0.00047, "600 K": 0.093, "900 K": 0.72}, "undoped_conductivity_over_relaxation_time_by_axis_1e18_per_ohm_m_s": {"best conducting": {"300 K": 0.00063, "600 K": 0.13, "900 K": 1.0}, "second": {"300 K": 0.00051, "600 K": 0.099, "900 K": 0.75}, "third": {"300 K": 0.00026, "600 K": 0.052, "900 K": 0.42}}, "undoped_carriers_of_each_sign_per_cm3": {"300 K": 6400000000000000.0, "600 K": 1.7e+18, "900 K": 1.8e+19}, "fermi_level_below_the_valence_band_top_eV": {"300 K": [-0.1, -0.03, 0.04, 0.16], "600 K": [-0.23, -0.15, -0.03, 0.13], "900 K": [-0.25, -0.23, -0.11, 0.09]}, "conductivity_mass_in_electron_masses": {"300 K": [1.1, 1.2, 1.2, 1.3], "600 K": [1.3, 1.3, 1.3, 1.5], "900 K": [1.5, 1.5, 1.6, 1.7]}, "seebeck_mass_in_electron_masses": {"300 K": [1.9, 2.0, 2.3, 3.0], "600 K": [2.6, 2.6, 2.6, 2.8], "900 K": [2.6, 2.6, 2.6, 2.6]}, "highest_power_factor_over_relaxation_time_1e10_W_per_m_K2_s": {"300 K": 16, "600 K": 38, "900 K": 51}, "doping_at_that_power_factor_per_cm3": {"300 K": 7e+20, "600 K": 9e+20, "900 K": 1e+21}, "seebeck_coefficient_at_that_power_factor_microvolt_per_K": {"300 K": 100, "600 K": 151, "900 K": 177}, "gap_of_these_bands_eV": 0.42}, "ground_state": {"method": "r²SCAN", "program": "dft", "energy_above_hull_meV_per_atom": 57, "magnetic_order": "none"}, "notes_on_the_results": {"notes": ["The undoped crystal's own electrons and holes change the coefficient by 10 μV/K or more up to 10¹⁹ per cm³ at 600 K and up to 10²⁰ at 900 K, and the second set's often at heavier doping and lower temperature too. Those values hang on the gap, and on giving electrons and holes the same relaxation time. r²SCAN usually makes a gap too narrow. HSE06 gives these bands a gap of 0.97 eV.", "The bands have a gap of 0.42 eV, against a gap of 0.52 eV without spin–orbit coupling.", "Within 0.3 eV of their top, the valence bands have maxima at Γ (one valley), at Γ (one valley, 0.08 eV lower), at a point near k = (0, 0, 0.18) (2 valleys, in one spin–orbit branch, 0.18 eV lower), at Γ (one valley, in one spin–orbit branch, 0.21 eV lower) and further off at other points. Here k is in the reciprocal axes of the conventional cell. Valleys with a barrier of under 15 meV between them count as one. Where the coupling parts the spins, a valley that is named for a point may lie beside it.", "The highest power factor is sought among the dopings of 10¹⁷ to 10²¹ per cm³ that give the coefficient the carriers' own sign, and leave the Fermi level within 0.5 eV of the gap. At 900 K it is still rising at one of those limits."]}, "run_times": {"this_property": ["r²SCAN+SOC single point with band energies, 4 runs (12 atoms, 84 k-points): from 1.8 min (bands at 55 k-points) to 5.4 min (bands at 123 k-points) on 16 vCPUs (Intel Xeon), summing to 13 min.", "BoltzTraP2, band interpolation and Boltzmann transport (12 atoms, 22 bands, 439 irreducible k-points): 8 s on 4 vCPUs (Intel Xeon).", "BoltzTraP2, band interpolation and search for valleys (12 atoms, 22 bands, 439 irreducible k-points): 4 s on 4 vCPUs (Intel Xeon).", "Together these used 3.4 vCPU-hours."]}}